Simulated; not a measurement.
{"material": "ReB₂ on SiGe(001)", "family": "metallic compounds on silicon and germanium", "design": {"semiconductor": "SiGe", "face": "(001)", "contact": "ReB2"}, "name": "ReB₂ on SiGe(001)", "semiconductor": "SiGe", "semiconductor_face": "(001)", "contact": "ReB2", "contact_structure": "relaxed from COD 2310090", "contact_space_group": "P6_3/mmc", "spin": "none, so any magnetic order is left out", "terminating_element": null, "segregated_element": null, "method": "Periodic cells of alternating semiconductor and contact, each with two interfaces and its own orientation of the contact, which takes the strain. The learned potential PET-MAD chose each cell's endings and arrangement. Our DFT code then relaxed all but the semiconductor's middle in r²SCAN (PAW, 480 eV). A barrier joins r²SCAN's Fermi level to the bulk's HSE06 band edges through the electrostatic potential in that middle, with spin–orbit coupling in the valence edge. It and the interface energy are means of the cell's two interfaces. The interface energy is against the bulk semiconductor and the strained contact, whose strain energy is the learned potential's, at the chemical potentials given, which are in the middle of any range that is left free, and against the pure element for any added atoms. That with no reservoir has each cell at the potentials that favour it least, of those that the two crystals allow. A relaxation has settled once its forces are under 0.12 eV/Å and the next step promises under 0.03 eV, or once they are under 0.35 eV/Å and two steps have gained under 0.03 eV.", "check_against_measurements": {"summary": "This method failed its comparison with measurements on such contacts. Against published barriers of 12 compound contacts on Si and Ge, half of them sputtered nitrides and most with one reading, it was 0.30 eV off (root mean square). The difference between two contacts was 0.36 eV off, which is worse than the 0.26 eV of predicting none, and had the right sign in only 7 of 18 pairs that differ by 0.2 eV or more. Three of the nitrides, including the worst miss, had an amorphous layer at the interface, which the calculation lacks, but it fails without them too. SiGe and interface energies are unchecked. So these values are this method's, and aren't known to be a real contact's.", "properties": {}}, "notes": ["every interface is clean and at 0 K; the search lets the outer 3 to 4 Å of each crystal mix, which for a reactive metal can take up most or all of the contact, as that may be only 11 Å thick", "the search is short and can miss the lowest arrangement, and the barriers have no image lowering or band bending", "the k-mesh is shifted to leave out the zone's centre, so states at a band's very edge aren't sampled; a negative barrier means that the Fermi level lies in the band, and its size is rough", "VASP supplied the band edges' small steps from the k-mesh to the true extrema, and the spin–orbit shift", "SiGe is an ordered crystal, which stands for the alloy with equal parts"], "electron_barrier_eV": 0.72, "hole_barrier_eV": 0.31, "hse06_band_gap_eV": 1.03, "interface_energy_J_per_m2": 2.52, "interface_energy_with_no_reservoir_J_per_m2": 3.29, "values_are": "means over the cells", "cells_without_a_result": 0, "barrier_standard_error_eV": 0.1, "barrier_standard_error_is": "from the 0.14 eV by which such a contact's cells usually scatter", "chemical_potentials_against_the_elements_eV": {"Si": 0.01, "Ge": 0.01, "Re": -0.69, "B": -0.34}, "cells": [{"contact_face": "(0001)", "contact_strains_percent": [1.0, -2.8], "area_angstrom2": 107.6, "formula": "B120Ge56Re75Si53", "electron_barrier_eV": 0.72, "hole_barrier_eV": 0.32, "interface_energy_J_per_m2": 2.63, "rough_electron_barriers_at_the_semiconductors_upper_and_lower_faces_from_the_field_in_its_middle_eV": [0.8, 0.64], "depth_of_the_deepest_atom_whose_bonding_differs_from_the_bulks_angstrom": 4.2, "k_mesh": [4, 2, 1], "largest_force_eV_per_angstrom": 0.076, "relaxation_settled": true, "thickest_mixed_layer_angstrom": 0.0, "contact_atoms": 195, "contact_atoms_over_3.6_angstrom_from_the_semiconductors": 145, "structure_from_the_learned_potential": {"lattice_angstrom": [[3.921, 7.841, 0.0], [-11.762, 3.921, 0.0], [0.692, 0.671, 38.14]], "species": ["B", "B", "B", "B", "B", "B", "B", "B", "B", "B", "B", "B", "B", "B", "B", "B", "B", "B", "B", "B", "B", "B", "B", "B", "B", "B", "B", "B", "B", "B", "Re", "Re", "Re", "Re", "Re", "Re", "Re", "Re", "Re", "Re", "Re", "Re", "Re", "Re", "Re", "Si", "Si", "Si", "Si", "Ge", "Ge", "Si", "Ge", "Si", "Ge", "Ge", "Ge", "Ge", "Ge", "Ge", "Ge", "Ge", "Si", "Ge", "Ge", "Si", "Si", "Si", "Si", "Si", "Si", "Si", "Ge", "Ge", "Ge", "Ge", "Ge", "Ge", "Ge", "Si", "Si", "Si", "Si", "Si", "Si", "Si", "Ge", "Ge", "Ge", "Ge", "Ge", "Ge", "Ge", "Si", "Si", "Si", "Si", "Si", "Si", "Si", "Ge", "Ge", "Ge", "Ge", "Ge", "Ge", "Ge", "Si", "Si", "Si", "Si", "Si", "Si", "Si", "Ge", "Ge", "Ge", "Ge", "Ge", "Ge", "Ge", "Si", "Si", "Si", "Si", "Si", "Si", "Si", "Ge", "Ge", "Ge", "Ge", "Ge", "Ge", "Ge", "Si", "Si", "Si", "Si", "Si", "Si", "Si", "Ge", "Ge", "Ge", "Ge", "Ge", "Ge", "Ge", "Ge", "Si", "Si", "Si", "Si", "Re", "Re", "Re", "Re", "Re", "Re", "Re", "Re", "Re", "Re", "Re", "Re", "Re", "Re", "Re", "B", "B", "B", "B", "B", "B", "B", "B", "B", "B", "B", "B", "B", "B", "B", "B", "B", "B", "B", "B", "B", "B", "B", "B", "B", "B", "B", "B", "B", "B", "Re", "Re", "Re", "Re", "Re", "Re", "Re", "Re", "Re", "Re", "Re", "Re", "Re", "Re", "Re", "B", "B", "B", "B", "B", "B", "B", "B", "B", "B", "B", "B", "B", "B", "B", "B", "B", "B", "B", "B", "B", "B", "B", "B", "B", "B", "B", "B", "B", "B", "Re", "Re", "Re", "Re", "Re", "Re", "Re", "Re", "Re", "Re", "Re", "Re", "Re", "Re", "Re", "B", "B", "B", "B", "B", "B", "B", "B", "B", "B", "B", "B", "B", "B", "B", "B", "B", "B", "B", "B", "B", "B", "B", "B", "B", "B", "B", "B", "B", "B", "Re", "Re", "Re", "Re", "Re", "Re", "Re", "Re", "Re", "Re", "Re", "Re", "Re", "Re", "Re"], "cartesian_positions_angstrom": [[-3.372, 5.318, -13.926], [-4.678, 2.704, -13.928], [-2.07, 7.928, -13.929], [-4.948, 7.666, -13.924], [-6.511, 10.015, -13.907], [-6.25, 5.054, -13.934], [-9.125, 4.79, -13.913], [-0.242, 0.605, -13.879], [-3.632, 10.286, -13.924], [-7.824, 7.403, -13.9], [2.371, 5.835, -13.882], [0.804, 8.19, -13.888], [-1.803, 2.96, -13.881], [1.065, 3.218, -13.879], [-0.497, 5.574, -13.875], [-10.495, 3.833, -13.169], [-2.13, 9.599, -13.211], [-4.751, 4.363, -13.213], [-3.449, 6.97, -13.206], [-4.992, 9.326, -13.194], [-6.325, 6.709, -13.198], [-7.886, 9.058, -13.167], [-7.612, 4.096, -13.201], [-3.178, 2.014, -13.17], [-0.581, 7.232, -13.17], [-9.189, 6.444, -13.175], [-1.869, 4.626, -13.161], [2.296, 7.5, -13.15], [-0.319, 2.264, -13.141], [0.996, 4.874, -13.137], [-4.686, 2.725, -11.76], [-3.404, 5.31, -11.762], [-2.107, 7.958, -11.761], [-9.087, 4.775, -11.726], [-4.959, 7.651, -11.726], [-6.227, 5.053, -11.761], [-0.223, 0.602, -11.656], [-6.464, 9.979, -11.71], [-7.804, 7.39, -11.692], [-3.597, 10.287, -11.741], [-1.835, 2.989, -11.673], [0.748, 8.21, -11.672], [2.385, 5.836, -11.659], [1.096, 3.172, -11.659], [-0.504, 5.598, -11.644], [2.242, 7.542, -9.824], [-3.421, 7.016, -9.859], [1.094, 4.785, -9.844], [-0.843, 7.423, -9.751], [-7.845, 9.091, -9.638], [-6.094, 3.47, -9.769], [-9.161, 6.243, -9.716], [-2.015, 4.863, -9.645], [-6.398, 11.596, -9.869], [-6.4, 6.454, -9.632], [-0.356, 2.242, -9.589], [-3.374, 2.101, -9.622], [-4.822, 9.348, -9.653], [-9.814, 4.454, -7.664], [-1.957, 3.514, -7.617], [1.914, 4.682, -7.556], [-1.863, 8.409, -7.577], [-5.89, 3.127, -7.445], [2.003, 7.228, -7.462], [-5.874, 7.962, -7.708], [0.056, 0.016, -6.256], [-0.003, 3.941, -6.237], [-7.836, 3.888, -6.324], [-7.858, 7.88, -6.287], [0.036, 7.851, -6.223], [-3.964, 3.874, -6.29], [-3.884, 7.834, -6.287], [0.0, 1.96, -4.852], [0.0, 5.881, -4.852], [-7.841, 5.881, -4.852], [-7.841, 9.802, -4.852], [-3.921, 1.96, -4.852], [-3.921, 5.881, -4.852], [-3.921, 9.802, -4.852], [-5.881, 9.802, -3.465], [-9.802, 5.881, -3.465], [-5.881, 1.96, -3.465], [-5.881, 5.881, -3.465], [1.96, 5.881, -3.465], [-1.96, 1.96, -3.465], [-1.96, 5.881, -3.465], [-9.802, 3.921, -2.079], [1.96, 3.921, -2.079], [-5.881, 3.921, -2.079], [-5.881, 7.841, -2.079], [1.96, 7.841, -2.079], [-1.96, 3.921, -2.079], [-1.96, 7.841, -2.079], [-3.921, 7.841, -0.693], [-7.841, 3.921, -0.693], [0.0, 7.841, -0.693], [-3.921, 3.921, -0.693], [-7.841, 7.841, -0.693], [0.0, 0.0, -0.693], [0.0, 3.921, -0.693], [-3.921, 9.802, 0.693], [-7.841, 5.881, 0.693], [-3.921, 1.96, 0.693], [-3.921, 5.881, 0.693], [-7.841, 9.802, 0.693], [0.0, 1.96, 0.693], [0.0, 5.881, 0.693], [-1.96, 5.881, 2.079], [-5.881, 1.96, 2.079], [1.96, 5.881, 2.079], [-1.96, 1.96, 2.079], [-5.881, 5.881, 2.079], [-5.881, 9.802, 2.079], [-9.802, 5.881, 2.079], [-1.96, 7.841, 3.465], [-5.881, 3.921, 3.465], [1.96, 7.841, 3.465], [-1.96, 3.921, 3.465], [-5.881, 7.841, 3.465], [-9.802, 3.921, 3.465], [1.96, 3.921, 3.465], [0.0, 3.921, 4.852], [0.0, 7.841, 4.852], [-7.841, 7.841, 4.852], [0.0, 0.0, 4.852], [-3.921, 3.921, 4.852], [-3.921, 7.841, 4.852], [-7.841, 3.921, 4.852], [-0.044, 5.895, 6.189], [-3.913, 1.903, 6.258], [-7.771, 9.791, 6.292], [-0.005, 1.977, 6.219], [-3.983, 5.864, 6.307], [-3.925, 9.831, 6.216], [-7.825, 5.885, 6.304], [1.928, 5.098, 7.287], [-9.85, 6.593, 7.571], [-1.977, 6.18, 7.618], [-1.911, 1.53, 7.649], [-5.905, 2.101, 7.635], [-5.873, 5.844, 7.854], [-5.762, 9.891, 7.794], [-2.377, 8.105, 9.152], [-5.806, 7.848, 9.253], [-9.872, 4.339, 9.328], [-5.597, 3.859, 9.314], [-2.623, 2.78, 9.526], [-8.398, 6.997, 9.559], [1.788, 5.695, 9.546], [-1.286, 5.204, 9.599], [2.98, 8.161, 9.576], [0.17, 7.935, 9.608], [0.478, 2.961, 9.632], [-4.288, 10.141, 9.707], [-4.218, 8.313, 11.424], [0.481, 1.273, 11.479], [1.793, 3.922, 11.494], [0.186, 6.256, 11.497], [-4.04, 3.4, 11.498], [-2.42, 1.035, 11.503], [-8.434, 5.41, 11.517], [-1.362, 8.602, 11.515], [-6.844, 3.162, 11.516], [-1.108, 3.605, 11.516], [-7.111, 8.115, 11.515], [-5.547, 5.74, 11.531], [3.128, 6.529, 11.533], [-5.854, 10.692, 11.55], [-2.736, 6.024, 11.548], [-5.621, 7.406, 12.943], [-8.489, 7.117, 12.953], [-4.064, 5.029, 12.963], [-4.311, 10.0, 12.959], [-1.187, 5.295, 12.966], [-5.361, 2.418, 12.962], [-6.934, 4.781, 12.971], [1.705, 5.577, 12.974], [0.4, 2.945, 12.974], [-2.734, 7.668, 12.97], [0.12, 7.909, 12.973], [-2.505, 2.69, 12.972], [3.004, 8.176, 12.981], [-9.805, 4.513, 12.986], [-7.192, 9.733, 13.008], [-4.247, 8.348, 13.667], [-5.559, 5.737, 13.675], [-8.434, 5.47, 13.69], [-3.993, 3.379, 13.687], [-1.371, 8.607, 13.689], [1.767, 3.902, 13.695], [-7.121, 8.079, 13.692], [0.193, 6.252, 13.697], [0.457, 1.288, 13.699], [-6.86, 3.113, 13.694], [-2.679, 5.987, 13.696], [3.071, 6.519, 13.707], [-2.421, 1.024, 13.704], [-1.114, 3.635, 13.703], [-5.812, 10.69, 13.715], [-6.938, 4.776, 15.212], [-5.63, 7.39, 15.201], [-8.506, 7.124, 15.213], [0.381, 2.944, 15.217], [-4.323, 9.997, 15.208], [-7.201, 9.737, 15.233], [1.687, 5.559, 15.22], [-1.191, 5.296, 15.212], [-4.068, 5.036, 15.208], [-9.814, 4.513, 15.222], [2.994, 8.173, 15.222], [0.117, 7.908, 15.218], [-2.758, 7.65, 15.209], [-2.499, 2.683, 15.216], [-5.37, 2.422, 15.214], [-8.431, 5.467, 16.732], [-7.124, 8.079, 16.732], [1.764, 3.899, 16.735], [-1.112, 3.637, 16.734], [-5.817, 10.694, 16.735], [3.069, 6.513, 16.741], [0.195, 6.25, 16.735], [-2.682, 5.99, 16.726], [-5.556, 5.73, 16.723], [0.456, 1.286, 16.738], [-2.42, 1.023, 16.736], [-1.374, 8.603, 16.729], [-4.249, 8.342, 16.724], [-3.988, 3.377, 16.728], [-6.862, 3.116, 16.726], [-6.932, 4.775, 17.442], [-5.624, 7.388, 17.439], [-8.5, 7.126, 17.448], [0.388, 2.945, 17.452], [-4.317, 10.001, 17.443], [-7.193, 9.74, 17.456], [1.694, 5.558, 17.453], [-1.18, 5.296, 17.446], [-4.056, 5.036, 17.44], [-9.806, 4.513, 17.452], [3.001, 8.172, 17.455], [0.127, 7.91, 17.449], [-2.749, 7.649, 17.441], [-2.487, 2.683, 17.448], [-5.363, 2.422, 17.443], [-8.423, 5.47, 18.966], [-7.116, 8.083, 18.967], [1.771, 3.901, 18.974], [-1.101, 3.639, 18.971], [-5.809, 10.697, 18.969], [3.077, 6.514, 18.977], [0.205, 6.252, 18.972], [-2.669, 5.991, 18.961], [-5.546, 5.732, 18.957], [0.464, 1.288, 18.975], [-2.409, 1.025, 18.972], [-1.363, 8.604, 18.962], [-4.24, 8.344, 18.959], [-3.976, 3.378, 18.96], [-6.854, 3.117, 18.958], [-6.933, 4.774, 20.472], [-5.627, 7.388, 20.475], [-8.503, 7.126, 20.487], [0.386, 2.943, 20.495], [-4.319, 10.001, 20.476], [-7.196, 9.739, 20.49], [1.693, 5.556, 20.497], [-1.179, 5.294, 20.487], [-4.055, 5.034, 20.47], [-9.809, 4.512, 20.488], [3.0, 8.17, 20.496], [0.127, 7.908, 20.487], [-2.749, 7.647, 20.473], [-2.486, 2.681, 20.485], [-5.362, 2.42, 20.47], [-8.434, 5.465, 21.197], [-7.128, 8.078, 21.198], [1.759, 3.896, 21.21], [-1.111, 3.634, 21.207], [-5.82, 10.692, 21.2], [3.066, 6.509, 21.212], [0.195, 6.247, 21.208], [-2.678, 5.986, 21.191], [-5.556, 5.726, 21.185], [0.453, 1.282, 21.21], [-2.42, 1.02, 21.206], [-1.372, 8.6, 21.191], [-4.25, 8.339, 21.188], [-3.985, 3.373, 21.189], [-6.862, 3.112, 21.186], [-6.94, 4.769, 22.699], [-5.638, 7.385, 22.705], [-8.513, 7.122, 22.723], [0.377, 2.937, 22.74], [-4.326, 9.998, 22.709], [-7.206, 9.734, 22.728], [1.682, 5.551, 22.742], [-1.185, 5.292, 22.727], [-4.064, 5.032, 22.694], [-9.819, 4.507, 22.726], [2.99, 8.166, 22.739], [0.118, 7.902, 22.724], [-2.76, 7.644, 22.702], [-2.492, 2.677, 22.721], [-5.371, 2.42, 22.694]]}, "structure_relaxed_in_r2scan": {"lattice_angstrom": [[3.921, 7.841, 0.0], [-11.762, 3.921, 0.0], [0.658, 0.704, 38.11]], "species": ["B", "B", "B", "B", "B", "B", "B", "B", "B", "B", "B", "B", "B", "B", "B", "B", "B", "B", "B", "B", "B", "B", "B", "B", "B", "B", "B", "B", "B", "B", "Re", "Re", "Re", "Re", "Re", "Re", "Re", "Re", "Re", "Re", "Re", "Re", "Re", "Re", "Re", "Si", "Si", "Si", "Si", "Ge", "Ge", "Si", "Ge", "Si", "Ge", "Ge", "Ge", "Ge", "Ge", "Ge", "Ge", "Ge", "Si", "Ge", "Ge", "Si", "Si", "Si", "Si", "Si", "Si", "Si", "Ge", "Ge", "Ge", "Ge", "Ge", "Ge", "Ge", "Si", "Si", "Si", "Si", "Si", "Si", "Si", "Ge", "Ge", "Ge", "Ge", "Ge", "Ge", "Ge", "Si", "Si", "Si", "Si", "Si", "Si", "Si", "Ge", "Ge", "Ge", "Ge", "Ge", "Ge", "Ge", "Si", "Si", "Si", "Si", "Si", "Si", "Si", "Ge", "Ge", "Ge", "Ge", "Ge", "Ge", "Ge", "Si", "Si", "Si", "Si", "Si", "Si", "Si", "Ge", "Ge", "Ge", "Ge", "Ge", "Ge", "Ge", "Si", "Si", "Si", "Si", "Si", "Si", "Si", "Ge", "Ge", "Ge", "Ge", "Ge", "Ge", "Ge", "Ge", "Si", "Si", "Si", "Si", "Re", "Re", "Re", "Re", "Re", "Re", "Re", "Re", "Re", "Re", "Re", "Re", "Re", "Re", "Re", "B", "B", "B", "B", "B", "B", "B", "B", "B", "B", "B", "B", "B", "B", "B", "B", "B", "B", "B", "B", "B", "B", "B", "B", "B", "B", "B", "B", "B", "B", "Re", "Re", "Re", "Re", "Re", "Re", "Re", "Re", "Re", "Re", "Re", "Re", "Re", "Re", "Re", "B", "B", "B", "B", "B", "B", "B", "B", "B", "B", "B", "B", "B", "B", "B", "B", "B", "B", "B", "B", "B", "B", "B", "B", "B", "B", "B", "B", "B", "B", "Re", "Re", "Re", "Re", "Re", "Re", "Re", "Re", "Re", "Re", "Re", "Re", "Re", "Re", "Re", "B", "B", "B", "B", "B", "B", "B", "B", "B", "B", "B", "B", "B", "B", "B", "B", "B", "B", "B", "B", "B", "B", "B", "B", "B", "B", "B", "B", "B", "B", "Re", "Re", "Re", "Re", "Re", "Re", "Re", "Re", "Re", "Re", "Re", "Re", "Re", "Re", "Re"], "cartesian_positions_angstrom": [[-3.362, 5.297, -13.948], [-4.667, 2.684, -13.95], [-2.062, 7.913, -13.97], [-4.948, 7.65, -13.936], [-6.502, 9.989, -13.914], [-6.242, 5.036, -13.951], [-9.114, 4.766, -13.941], [-0.231, 0.586, -13.873], [-3.623, 10.261, -13.94], [-7.815, 7.386, -13.898], [2.38, 5.819, -13.888], [0.817, 8.181, -13.882], [-1.789, 2.951, -13.896], [1.078, 3.198, -13.888], [-0.484, 5.57, -13.86], [-10.487, 3.805, -13.173], [-2.115, 9.584, -13.233], [-4.737, 4.342, -13.23], [-3.447, 6.951, -13.233], [-4.979, 9.304, -13.199], [-6.31, 6.689, -13.189], [-7.873, 9.04, -13.162], [-7.593, 4.078, -13.22], [-3.165, 2.009, -13.173], [-0.557, 7.231, -13.156], [-9.172, 6.423, -13.175], [-1.856, 4.622, -13.157], [2.306, 7.485, -13.136], [-0.303, 2.249, -13.139], [1.008, 4.864, -13.126], [-4.714, 2.718, -11.787], [-3.415, 5.312, -11.794], [-2.13, 7.933, -11.812], [-9.076, 4.726, -11.758], [-4.944, 7.631, -11.709], [-6.224, 5.015, -11.771], [-0.209, 0.583, -11.612], [-6.444, 9.963, -11.715], [-7.795, 7.365, -11.674], [-3.594, 10.26, -11.737], [-1.837, 2.985, -11.698], [0.756, 8.22, -11.64], [2.392, 5.807, -11.666], [1.106, 3.153, -11.675], [-0.52, 5.613, -11.578], [2.257, 7.486, -9.837], [-3.396, 6.991, -9.867], [1.132, 4.744, -9.845], [-0.903, 7.596, -9.78], [-7.816, 9.135, -9.64], [-6.138, 3.43, -9.772], [-9.117, 6.166, -9.795], [-2.049, 4.862, -9.664], [-6.361, 11.581, -9.876], [-6.31, 6.456, -9.675], [-0.379, 2.297, -9.631], [-3.32, 2.236, -9.685], [-4.81, 9.35, -9.652], [-9.806, 4.442, -7.671], [-2.027, 3.56, -7.604], [1.878, 4.684, -7.512], [-1.787, 8.421, -7.555], [-5.904, 3.141, -7.443], [2.03, 7.221, -7.464], [-5.889, 7.924, -7.694], [0.06, 0.018, -6.238], [-0.042, 3.931, -6.235], [-7.841, 3.894, -6.309], [-7.874, 7.876, -6.281], [0.077, 7.849, -6.194], [-3.986, 3.891, -6.26], [-3.858, 7.825, -6.317], [0.0, 1.96, -4.852], [0.0, 5.881, -4.852], [-7.841, 5.881, -4.852], [-7.841, 9.802, -4.852], [-3.921, 1.96, -4.852], [-3.921, 5.881, -4.852], [-3.921, 9.802, -4.852], [-5.881, 9.802, -3.465], [-9.802, 5.881, -3.465], [-5.881, 1.96, -3.465], [-5.881, 5.881, -3.465], [1.96, 5.881, -3.465], [-1.96, 1.96, -3.465], [-1.96, 5.881, -3.465], [-9.802, 3.921, -2.079], [1.96, 3.921, -2.079], [-5.881, 3.921, -2.079], [-5.881, 7.841, -2.079], [1.96, 7.841, -2.079], [-1.96, 3.921, -2.079], [-1.96, 7.841, -2.079], [-3.921, 7.841, -0.693], [-7.841, 3.921, -0.693], [0.0, 7.841, -0.693], [-3.921, 3.921, -0.693], [-7.841, 7.841, -0.693], [0.0, 0.0, -0.693], [0.0, 3.921, -0.693], [-3.921, 9.802, 0.693], [-7.841, 5.881, 0.693], [-3.921, 1.96, 0.693], [-3.921, 5.881, 0.693], [-7.841, 9.802, 0.693], [0.0, 1.96, 0.693], [0.0, 5.881, 0.693], [-1.96, 5.881, 2.079], [-5.881, 1.96, 2.079], [1.96, 5.881, 2.079], [-1.96, 1.96, 2.079], [-5.881, 5.881, 2.079], [-5.881, 9.802, 2.079], [-9.802, 5.881, 2.079], [-1.96, 7.841, 3.465], [-5.881, 3.921, 3.465], [1.96, 7.841, 3.465], [-1.96, 3.921, 3.465], [-5.881, 7.841, 3.465], [-9.802, 3.921, 3.465], [1.96, 3.921, 3.465], [0.0, 3.921, 4.852], [0.0, 7.841, 4.852], [-7.841, 7.841, 4.852], [0.0, 0.0, 4.852], [-3.921, 3.921, 4.852], [-3.921, 7.841, 4.852], [-7.841, 3.921, 4.852], [-0.012, 5.902, 6.185], [-3.866, 1.891, 6.264], [-7.772, 9.812, 6.301], [0.011, 1.976, 6.214], [-3.977, 5.86, 6.326], [-3.874, 9.813, 6.167], [-7.868, 5.873, 6.307], [1.939, 5.123, 7.303], [-9.874, 6.619, 7.546], [-1.942, 6.153, 7.599], [-1.864, 1.56, 7.679], [-5.871, 2.072, 7.586], [-5.891, 5.808, 7.848], [-5.694, 9.705, 7.69], [-2.298, 8.098, 9.095], [-5.832, 7.805, 9.259], [-9.88, 4.453, 9.379], [-5.678, 3.786, 9.297], [-2.7, 2.794, 9.568], [-8.396, 7.001, 9.555], [1.792, 5.648, 9.58], [-1.338, 5.183, 9.621], [2.946, 8.203, 9.617], [0.147, 7.945, 9.631], [0.463, 3.053, 9.63], [-4.44, 10.207, 9.667], [-4.255, 8.33, 11.394], [0.441, 1.318, 11.476], [1.774, 3.927, 11.51], [0.128, 6.264, 11.487], [-4.117, 3.437, 11.52], [-2.479, 1.061, 11.504], [-8.449, 5.432, 11.534], [-1.446, 8.63, 11.546], [-6.919, 3.178, 11.51], [-1.163, 3.633, 11.541], [-7.128, 8.118, 11.548], [-5.602, 5.729, 11.564], [3.098, 6.543, 11.55], [-5.905, 10.699, 11.578], [-2.816, 6.059, 11.553], [-5.637, 7.413, 12.957], [-8.509, 7.131, 12.977], [-4.085, 5.044, 12.987], [-4.351, 10.012, 12.962], [-1.223, 5.31, 12.967], [-5.401, 2.444, 12.973], [-6.963, 4.79, 13.002], [1.673, 5.587, 12.975], [0.363, 2.966, 12.986], [-2.762, 7.685, 12.98], [0.083, 7.924, 12.97], [-2.54, 2.709, 12.98], [2.97, 8.199, 12.986], [-9.836, 4.526, 12.991], [-7.221, 9.745, 13.028], [-4.28, 8.362, 13.69], [-5.593, 5.751, 13.7], [-8.469, 5.481, 13.723], [-4.032, 3.391, 13.714], [-1.404, 8.627, 13.714], [1.739, 3.915, 13.723], [-7.153, 8.091, 13.717], [0.16, 6.265, 13.707], [0.426, 1.31, 13.716], [-6.902, 3.124, 13.718], [-2.71, 6.007, 13.706], [3.038, 6.535, 13.727], [-2.456, 1.042, 13.72], [-1.149, 3.649, 13.722], [-5.854, 10.703, 13.733], [-6.965, 4.784, 15.222], [-5.646, 7.41, 15.204], [-8.527, 7.136, 15.213], [0.36, 2.958, 15.213], [-4.352, 10.007, 15.196], [-7.228, 9.747, 15.249], [1.662, 5.571, 15.209], [-1.215, 5.318, 15.203], [-4.093, 5.049, 15.212], [-9.84, 4.523, 15.222], [2.972, 8.187, 15.212], [0.093, 7.925, 15.204], [-2.783, 7.671, 15.207], [-2.527, 2.699, 15.208], [-5.4, 2.444, 15.218], [-8.461, 5.478, 16.745], [-7.15, 8.093, 16.745], [1.738, 3.912, 16.744], [-1.138, 3.654, 16.733], [-5.85, 10.705, 16.741], [3.041, 6.526, 16.748], [0.17, 6.267, 16.74], [-2.709, 6.008, 16.731], [-5.586, 5.744, 16.732], [0.43, 1.301, 16.746], [-2.446, 1.04, 16.74], [-1.402, 8.621, 16.731], [-4.276, 8.356, 16.738], [-4.018, 3.394, 16.736], [-6.892, 3.13, 16.739], [-6.957, 4.79, 17.451], [-5.646, 7.402, 17.445], [-8.524, 7.14, 17.455], [0.363, 2.959, 17.45], [-4.344, 10.017, 17.445], [-7.221, 9.753, 17.466], [1.67, 5.572, 17.452], [-1.203, 5.313, 17.443], [-4.077, 5.054, 17.444], [-9.834, 4.524, 17.457], [2.976, 8.186, 17.452], [0.105, 7.927, 17.444], [-2.772, 7.666, 17.442], [-2.509, 2.7, 17.445], [-5.386, 2.438, 17.446], [-8.457, 5.48, 18.958], [-7.144, 8.094, 18.961], [1.741, 3.914, 18.964], [-1.127, 3.654, 18.958], [-5.841, 10.708, 18.96], [3.045, 6.528, 18.967], [0.178, 6.268, 18.958], [-2.694, 6.008, 18.948], [-5.575, 5.745, 18.947], [0.432, 1.299, 18.965], [-2.434, 1.039, 18.96], [-1.39, 8.619, 18.949], [-4.27, 8.36, 18.946], [-4.004, 3.393, 18.947], [-6.885, 3.127, 18.947], [-6.956, 4.788, 20.448], [-5.648, 7.402, 20.459], [-8.525, 7.138, 20.474], [0.365, 2.955, 20.48], [-4.343, 10.015, 20.459], [-7.221, 9.752, 20.478], [1.67, 5.569, 20.488], [-1.198, 5.312, 20.468], [-4.072, 5.051, 20.442], [-9.833, 4.523, 20.475], [2.977, 8.183, 20.49], [0.108, 7.926, 20.469], [-2.771, 7.665, 20.449], [-2.505, 2.698, 20.464], [-5.381, 2.435, 20.441], [-8.457, 5.475, 21.172], [-7.152, 8.09, 21.177], [1.734, 3.908, 21.189], [-1.133, 3.654, 21.182], [-5.846, 10.703, 21.181], [3.041, 6.524, 21.193], [0.17, 6.267, 21.178], [-2.7, 6.003, 21.162], [-5.58, 5.738, 21.154], [0.428, 1.296, 21.187], [-2.442, 1.04, 21.182], [-1.396, 8.617, 21.161], [-4.277, 8.355, 21.16], [-4.009, 3.39, 21.157], [-6.888, 3.124, 21.151], [-6.953, 4.778, 22.67], [-5.656, 7.399, 22.692], [-8.529, 7.133, 22.711], [0.357, 2.949, 22.723], [-4.346, 10.01, 22.688], [-7.224, 9.744, 22.714], [1.657, 5.569, 22.74], [-1.196, 5.315, 22.706], [-4.084, 5.045, 22.662], [-9.84, 4.52, 22.714], [2.971, 8.184, 22.736], [0.107, 7.923, 22.713], [-2.783, 7.663, 22.675], [-2.51, 2.697, 22.703], [-5.39, 2.44, 22.658]]}}, {"contact_face": "(0001)", "contact_strains_percent": [6.2, -0.9], "area_angstrom2": 92.2, "formula": "B72Ge46Re48Si50", "electron_barrier_eV": 0.72, "hole_barrier_eV": 0.31, "interface_energy_J_per_m2": 2.42, "rough_electron_barriers_at_the_semiconductors_upper_and_lower_faces_from_the_field_in_its_middle_eV": [0.6, 0.84], "depth_of_the_deepest_atom_whose_bonding_differs_from_the_bulks_angstrom": 4.3, "k_mesh": [4, 4, 1], "largest_force_eV_per_angstrom": 0.061, "relaxation_settled": true, "thickest_mixed_layer_angstrom": 0.0, "contact_atoms": 120, "contact_atoms_over_3.6_angstrom_from_the_semiconductors": 74, "structure_from_the_learned_potential": {"lattice_angstrom": [[3.921, 7.841, 0.0], [-7.841, 7.841, 0.0], [-2.618, -0.586, 34.417]], "species": ["B", "B", "B", "B", "B", "B", "B", "B", "B", "B", "B", "B", "B", "B", "B", "B", "B", "B", "B", "B", "B", "B", "B", "B", "Re", "Re", "Re", "Re", "Re", "Re", "Re", "Re", "Re", "Re", "Re", "Re", "Si", "Si", "Si", "Si", "Si", "Ge", "Si", "Si", "Ge", "Ge", "Ge", "Ge", "Ge", "Ge", "Ge", "Ge", "Ge", "Si", "Si", "Si", "Si", "Si", "Si", "Ge", "Ge", "Ge", "Ge", "Ge", "Ge", "Si", "Si", "Si", "Si", "Si", "Si", "Ge", "Ge", "Ge", "Ge", "Ge", "Ge", "Si", "Si", "Si", "Si", "Si", "Si", "Ge", "Ge", "Ge", "Ge", "Ge", "Ge", "Si", "Si", "Si", "Si", "Si", "Si", "Ge", "Ge", "Ge", "Ge", "Ge", "Ge", "Si", "Si", "Si", "Si", "Si", "Si", "Ge", "Ge", "Ge", "Ge", "Ge", "Ge", "Si", "Si", "Ge", "Si", "Si", "Si", "Si", "Ge", "Ge", "Ge", "Si", "Ge", "Ge", "Si", "Si", "Si", "Si", "Si", "Si", "Re", "Re", "Re", "Re", "Re", "Re", "Re", "Re", "Re", "Re", "Re", "Re", "B", "B", "B", "B", "B", "B", "B", "B", "B", "B", "B", "B", "B", "B", "B", "B", "B", "B", "B", "B", "B", "B", "B", "B", "Re", "Re", "Re", "Re", "Re", "Re", "Re", "Re", "Re", "Re", "Re", "Re", "B", "B", "B", "B", "B", "B", "B", "B", "B", "B", "B", "B", "B", "B", "B", "B", "B", "B", "B", "B", "B", "B", "B", "B", "Re", "Re", "Re", "Re", "Re", "Re", "Re", "Re", "Re", "Re", "Re", "Re"], "cartesian_positions_angstrom": [[-5.48, 8.167, -13.855], [-3.852, 5.563, -13.831], [-2.547, 8.176, -13.836], [-2.87, 13.398, -13.826], [3.342, 8.176, -13.819], [0.73, 2.945, -13.82], [-2.212, 2.947, -13.812], [-1.237, 10.791, -13.815], [2.028, 5.564, -13.814], [0.391, 8.182, -13.804], [-4.178, 10.791, -13.822], [-0.918, 5.57, -13.802], [-3.976, 7.277, -13.125], [-6.906, 7.296, -13.098], [-5.605, 9.898, -13.101], [-0.694, 2.063, -13.084], [-4.317, 12.517, -13.087], [-2.669, 9.922, -13.091], [0.267, 9.912, -13.073], [-1.356, 12.51, -13.08], [0.594, 4.683, -13.072], [1.902, 7.309, -13.066], [-2.351, 4.684, -13.065], [-1.06, 7.318, -13.068], [-5.43, 8.181, -11.673], [-2.618, 8.215, -11.658], [-3.853, 5.579, -11.641], [-2.204, 2.921, -11.608], [3.387, 8.19, -11.61], [-1.243, 10.778, -11.608], [0.368, 8.204, -11.595], [-2.868, 13.389, -11.612], [2.029, 5.558, -11.608], [0.762, 2.906, -11.613], [-4.182, 10.773, -11.607], [-0.934, 5.594, -11.584], [-2.408, 4.608, -9.836], [-6.747, 7.242, -9.848], [-1.245, 7.382, -9.837], [-1.364, 12.545, -9.827], [-4.379, 12.495, -9.802], [1.932, 7.364, -9.757], [-0.679, 2.076, -9.732], [-5.623, 9.745, -9.741], [0.561, 4.613, -9.701], [-2.691, 9.869, -9.584], [0.284, 9.919, -9.557], [-5.94, 8.133, -7.774], [-1.994, 11.599, -7.7], [1.984, 4.603, -7.544], [-1.873, 7.119, -7.525], [-1.994, 4.597, -7.486], [1.982, 7.131, -7.372], [0.045, 0.018, -6.252], [0.007, 3.953, -6.262], [0.002, 7.794, -6.224], [-3.96, 3.921, -6.268], [-3.919, 7.813, -6.379], [-3.909, 11.785, -6.252], [0.0, 1.96, -4.852], [0.0, 5.881, -4.852], [0.0, 9.802, -4.852], [-3.921, 5.881, -4.852], [-3.921, 9.802, -4.852], [-3.921, 13.722, -4.852], [-1.96, 13.722, -3.465], [-5.881, 9.802, -3.465], [1.96, 5.881, -3.465], [1.96, 9.802, -3.465], [-1.96, 5.881, -3.465], [-1.96, 9.802, -3.465], [-5.881, 7.841, -2.079], [1.96, 3.921, -2.079], [1.96, 7.841, -2.079], [-1.96, 3.921, -2.079], [-1.96, 7.841, -2.079], [-1.96, 11.762, -2.079], [-3.921, 3.921, -0.693], [-3.921, 7.841, -0.693], [-3.921, 11.762, -0.693], [0.0, 0.0, -0.693], [0.0, 3.921, -0.693], [0.0, 7.841, -0.693], [-3.921, 5.881, 0.693], [-3.921, 9.802, 0.693], [-3.921, 13.722, 0.693], [0.0, 1.96, 0.693], [0.0, 5.881, 0.693], [0.0, 9.802, 0.693], [1.96, 9.802, 2.079], [-1.96, 5.881, 2.079], [-1.96, 9.802, 2.079], [-5.881, 5.881, 2.079], [-5.881, 9.802, 2.079], [1.96, 5.881, 2.079], [-1.96, 3.921, 3.465], [-1.96, 7.841, 3.465], [-1.96, 11.762, 3.465], [-5.881, 7.841, 3.465], [1.96, 3.921, 3.465], [1.96, 7.841, 3.465], [0.0, 0.0, 4.852], [0.0, 3.921, 4.852], [0.0, 7.841, 4.852], [-3.921, 3.921, 4.852], [-3.921, 7.841, 4.852], [-3.921, 11.762, 4.852], [0.082, 2.005, 6.18], [-0.143, 5.842, 6.279], [-0.125, 9.802, 6.236], [-3.921, 5.862, 6.294], [-3.863, 9.802, 6.281], [-3.781, 13.714, 6.282], [1.962, 9.793, 7.396], [-5.859, 10.444, 7.529], [1.988, 5.181, 7.511], [-2.069, 5.687, 7.847], [-5.788, 6.06, 7.845], [-1.975, 9.641, 7.891], [2.123, 7.609, 8.102], [-2.178, 7.591, 9.51], [-3.794, 10.225, 9.699], [-0.544, 4.961, 9.718], [-5.177, 7.516, 9.758], [-6.732, 10.14, 9.753], [-1.94, 2.433, 9.748], [-3.51, 4.947, 9.82], [-2.492, 12.83, 9.857], [-0.882, 10.3, 9.882], [3.641, 7.596, 9.891], [0.695, 7.606, 9.922], [2.352, 5.058, 9.925], [-3.631, 6.728, 11.629], [-5.242, 9.283, 11.654], [-6.604, 6.717, 11.652], [-3.981, 11.955, 11.664], [0.584, 9.335, 11.681], [-0.743, 6.728, 11.676], [-0.397, 1.489, 11.668], [-1.038, 11.965, 11.678], [0.928, 4.079, 11.676], [-2.019, 4.122, 11.677], [-2.335, 9.306, 11.686], [2.208, 6.713, 11.714], [1.065, 2.345, 13.12], [-3.843, 10.202, 13.122], [-5.15, 7.581, 13.12], [-1.896, 2.37, 13.139], [-0.582, 4.988, 13.132], [-3.523, 4.997, 13.132], [-2.221, 7.594, 13.137], [-0.924, 10.21, 13.145], [-2.559, 12.828, 13.137], [2.351, 4.967, 13.146], [0.697, 7.599, 13.154], [3.652, 7.604, 13.148], [-3.655, 6.712, 13.854], [-5.282, 9.32, 13.858], [-3.984, 11.936, 13.87], [-0.39, 1.485, 13.871], [-2.348, 9.328, 13.875], [-0.722, 6.714, 13.878], [-2.022, 4.108, 13.877], [0.92, 4.093, 13.876], [0.587, 9.33, 13.885], [-6.597, 6.715, 13.871], [-1.043, 11.948, 13.882], [2.218, 6.714, 13.902], [-3.537, 4.982, 15.374], [-1.903, 2.365, 15.376], [3.652, 7.592, 15.374], [-2.557, 12.816, 15.37], [-0.924, 10.207, 15.379], [0.703, 7.593, 15.384], [2.345, 4.969, 15.378], [-3.862, 10.202, 15.368], [-2.232, 7.589, 15.378], [-0.596, 4.978, 15.377], [1.042, 2.357, 15.366], [-5.165, 7.587, 15.363], [-3.656, 6.714, 16.874], [-2.024, 4.102, 16.876], [-0.389, 1.487, 16.866], [-6.595, 6.712, 16.86], [-1.042, 11.941, 16.876], [0.59, 9.329, 16.876], [2.222, 6.711, 16.871], [-3.982, 11.936, 16.87], [-2.35, 9.326, 16.875], [-0.72, 6.713, 16.88], [0.916, 4.096, 16.872], [-5.288, 9.324, 16.864], [-3.531, 4.98, 17.602], [-1.897, 2.367, 17.598], [3.658, 7.59, 17.591], [-2.548, 12.815, 17.593], [-0.916, 10.206, 17.602], [0.714, 7.592, 17.603], [2.351, 4.974, 17.598], [-3.855, 10.203, 17.594], [-2.225, 7.593, 17.602], [-0.592, 4.979, 17.603], [1.045, 2.363, 17.591], [-5.161, 7.592, 17.588], [-3.648, 6.717, 19.104], [-2.016, 4.103, 19.106], [-0.378, 1.488, 19.088], [-6.584, 6.709, 19.074], [-1.031, 11.942, 19.106], [0.604, 9.329, 19.101], [2.233, 6.71, 19.091], [-3.972, 11.938, 19.097], [-2.338, 9.328, 19.102], [-0.709, 6.718, 19.108], [0.926, 4.098, 19.099], [-5.279, 9.331, 19.09]]}, "structure_relaxed_in_r2scan": {"lattice_angstrom": [[3.921, 7.841, 0.0], [-7.841, 7.841, 0.0], [-2.623, -0.604, 34.366]], "species": ["B", "B", "B", "B", "B", "B", "B", "B", "B", "B", "B", "B", "B", "B", "B", "B", "B", "B", "B", "B", "B", "B", "B", "B", "Re", "Re", "Re", "Re", "Re", "Re", "Re", "Re", "Re", "Re", "Re", "Re", "Si", "Si", "Si", "Si", "Si", "Ge", "Si", "Si", "Ge", "Ge", "Ge", "Ge", "Ge", "Ge", "Ge", "Ge", "Ge", "Si", "Si", "Si", "Si", "Si", "Si", "Ge", "Ge", "Ge", "Ge", "Ge", "Ge", "Si", "Si", "Si", "Si", "Si", "Si", "Ge", "Ge", "Ge", "Ge", "Ge", "Ge", "Si", "Si", "Si", "Si", "Si", "Si", "Ge", "Ge", "Ge", "Ge", "Ge", "Ge", "Si", "Si", "Si", "Si", "Si", "Si", "Ge", "Ge", "Ge", "Ge", "Ge", "Ge", "Si", "Si", "Si", "Si", "Si", "Si", "Ge", "Ge", "Ge", "Ge", "Ge", "Ge", "Si", "Si", "Ge", "Si", "Si", "Si", "Si", "Ge", "Ge", "Ge", "Si", "Ge", "Ge", "Si", "Si", "Si", "Si", "Si", "Si", "Re", "Re", "Re", "Re", "Re", "Re", "Re", "Re", "Re", "Re", "Re", "Re", "B", "B", "B", "B", "B", "B", "B", "B", "B", "B", "B", "B", "B", "B", "B", "B", "B", "B", "B", "B", "B", "B", "B", "B", "Re", "Re", "Re", "Re", "Re", "Re", "Re", "Re", "Re", "Re", "Re", "Re", "B", "B", "B", "B", "B", "B", "B", "B", "B", "B", "B", "B", "B", "B", "B", "B", "B", "B", "B", "B", "B", "B", "B", "B", "Re", "Re", "Re", "Re", "Re", "Re", "Re", "Re", "Re", "Re", "Re", "Re"], "cartesian_positions_angstrom": [[-5.473, 8.187, -13.859], [-3.84, 5.572, -13.82], [-2.53, 8.194, -13.829], [-2.864, 13.409, -13.815], [3.351, 8.188, -13.805], [0.735, 2.961, -13.812], [-2.201, 2.951, -13.823], [-1.223, 10.806, -13.826], [2.038, 5.576, -13.82], [0.402, 8.19, -13.79], [-4.172, 10.814, -13.808], [-0.905, 5.576, -13.802], [-3.968, 7.289, -13.138], [-6.898, 7.303, -13.087], [-5.605, 9.916, -13.086], [-0.696, 2.074, -13.072], [-4.313, 12.532, -13.078], [-2.664, 9.947, -13.079], [0.263, 9.92, -13.076], [-1.35, 12.532, -13.076], [0.597, 4.696, -13.074], [1.908, 7.314, -13.049], [-2.347, 4.687, -13.073], [-1.052, 7.32, -13.057], [-5.402, 8.182, -11.709], [-2.623, 8.225, -11.662], [-3.834, 5.611, -11.651], [-2.215, 2.95, -11.635], [3.398, 8.193, -11.594], [-1.217, 10.823, -11.637], [0.367, 8.216, -11.572], [-2.86, 13.404, -11.596], [2.027, 5.572, -11.633], [0.748, 2.94, -11.601], [-4.181, 10.793, -11.579], [-0.938, 5.574, -11.587], [-2.438, 4.606, -9.83], [-6.677, 7.252, -9.86], [-1.283, 7.335, -9.85], [-1.341, 12.559, -9.84], [-4.425, 12.524, -9.814], [1.925, 7.353, -9.757], [-0.739, 2.106, -9.715], [-5.649, 9.721, -9.81], [0.583, 4.656, -9.685], [-2.601, 9.918, -9.638], [0.332, 9.944, -9.517], [-5.954, 8.165, -7.76], [-1.992, 11.579, -7.694], [1.994, 4.609, -7.514], [-1.867, 7.114, -7.515], [-1.981, 4.577, -7.464], [1.98, 7.134, -7.375], [0.027, 0.025, -6.242], [0.011, 3.947, -6.244], [0.01, 7.8, -6.217], [-3.944, 3.901, -6.262], [-3.916, 7.823, -6.38], [-3.911, 11.781, -6.24], [0.0, 1.96, -4.852], [0.0, 5.881, -4.852], [0.0, 9.802, -4.852], [-3.921, 5.881, -4.852], [-3.921, 9.802, -4.852], [-3.921, 13.722, -4.852], [-1.96, 13.722, -3.465], [-5.881, 9.802, -3.465], [1.96, 5.881, -3.465], [1.96, 9.802, -3.465], [-1.96, 5.881, -3.465], [-1.96, 9.802, -3.465], [-5.881, 7.841, -2.079], [1.96, 3.921, -2.079], [1.96, 7.841, -2.079], [-1.96, 3.921, -2.079], [-1.96, 7.841, -2.079], [-1.96, 11.762, -2.079], [-3.921, 3.921, -0.693], [-3.921, 7.841, -0.693], [-3.921, 11.762, -0.693], [0.0, 0.0, -0.693], [0.0, 3.921, -0.693], [0.0, 7.841, -0.693], [-3.921, 5.881, 0.693], [-3.921, 9.802, 0.693], [-3.921, 13.722, 0.693], [0.0, 1.96, 0.693], [0.0, 5.881, 0.693], [0.0, 9.802, 0.693], [1.96, 9.802, 2.079], [-1.96, 5.881, 2.079], [-1.96, 9.802, 2.079], [-5.881, 5.881, 2.079], [-5.881, 9.802, 2.079], [1.96, 5.881, 2.079], [-1.96, 3.921, 3.465], [-1.96, 7.841, 3.465], [-1.96, 11.762, 3.465], [-5.881, 7.841, 3.465], [1.96, 3.921, 3.465], [1.96, 7.841, 3.465], [0.0, 0.0, 4.852], [0.0, 3.921, 4.852], [0.0, 7.841, 4.852], [-3.921, 3.921, 4.852], [-3.921, 7.841, 4.852], [-3.921, 11.762, 4.852], [0.072, 2.006, 6.179], [-0.155, 5.848, 6.29], [-0.126, 9.802, 6.225], [-3.929, 5.869, 6.3], [-3.865, 9.803, 6.288], [-3.817, 13.722, 6.293], [1.959, 9.784, 7.391], [-5.88, 10.439, 7.534], [1.966, 5.166, 7.522], [-2.088, 5.73, 7.876], [-5.813, 6.097, 7.84], [-1.966, 9.61, 7.866], [2.122, 7.601, 8.118], [-2.161, 7.605, 9.493], [-3.76, 10.162, 9.73], [-0.567, 4.885, 9.732], [-5.242, 7.494, 9.804], [-6.7, 10.15, 9.786], [-1.93, 2.418, 9.75], [-3.463, 4.92, 9.854], [-2.491, 12.83, 9.883], [-0.973, 10.249, 9.906], [3.602, 7.558, 9.93], [0.707, 7.575, 9.961], [2.354, 5.048, 9.953], [-3.655, 6.722, 11.598], [-5.261, 9.257, 11.661], [-6.625, 6.697, 11.668], [-3.978, 11.914, 11.65], [0.564, 9.338, 11.659], [-0.737, 6.676, 11.666], [-0.403, 1.478, 11.654], [-1.042, 11.934, 11.668], [0.924, 4.067, 11.683], [-2.014, 4.08, 11.685], [-2.352, 9.307, 11.712], [2.2, 6.688, 11.732], [1.057, 2.332, 13.122], [-3.854, 10.181, 13.129], [-5.167, 7.566, 13.12], [-1.905, 2.351, 13.135], [-0.582, 4.971, 13.136], [-3.526, 4.976, 13.124], [-2.226, 7.582, 13.121], [-0.935, 10.198, 13.146], [-2.564, 12.808, 13.134], [2.349, 4.951, 13.151], [0.69, 7.577, 13.148], [3.64, 7.59, 13.154], [-3.665, 6.693, 13.838], [-5.297, 9.299, 13.862], [-3.991, 11.913, 13.865], [-0.404, 1.47, 13.864], [-2.363, 9.306, 13.885], [-0.736, 6.688, 13.871], [-2.034, 4.088, 13.884], [0.909, 4.076, 13.882], [0.577, 9.312, 13.874], [-6.61, 6.695, 13.876], [-1.052, 11.929, 13.876], [2.204, 6.697, 13.913], [-3.537, 4.97, 15.343], [-1.904, 2.349, 15.35], [3.65, 7.588, 15.353], [-2.555, 12.803, 15.345], [-0.921, 10.193, 15.351], [0.7, 7.581, 15.356], [2.346, 4.959, 15.354], [-3.868, 10.188, 15.348], [-2.235, 7.575, 15.355], [-0.596, 4.967, 15.355], [1.036, 2.35, 15.344], [-5.165, 7.575, 15.336], [-3.661, 6.698, 16.857], [-2.03, 4.087, 16.856], [-0.397, 1.473, 16.848], [-6.599, 6.698, 16.833], [-1.049, 11.925, 16.85], [0.586, 9.316, 16.86], [2.216, 6.701, 16.85], [-3.988, 11.923, 16.849], [-2.358, 9.309, 16.851], [-0.728, 6.7, 16.863], [0.909, 4.085, 16.859], [-5.297, 9.313, 16.848], [-3.529, 4.965, 17.562], [-1.895, 2.361, 17.566], [3.664, 7.579, 17.56], [-2.546, 12.812, 17.558], [-0.915, 10.192, 17.567], [0.716, 7.583, 17.572], [2.351, 4.965, 17.564], [-3.854, 10.194, 17.565], [-2.223, 7.584, 17.569], [-0.591, 4.971, 17.575], [1.046, 2.357, 17.561], [-5.161, 7.585, 17.555], [-3.653, 6.696, 19.083], [-2.026, 4.092, 19.074], [-0.384, 1.477, 19.066], [-6.592, 6.699, 19.028], [-1.036, 11.927, 19.072], [0.594, 9.316, 19.073], [2.229, 6.692, 19.067], [-3.983, 11.938, 19.068], [-2.349, 9.308, 19.065], [-0.72, 6.712, 19.086], [0.92, 4.085, 19.075], [-5.294, 9.323, 19.064]]}}], "notes_on_the_results": {"notes": ["the search could add or remove atoms at the chemical potentials given, as if from a reservoir, and the interface energy includes what that gained; had the two crystals been their only source, with pure elements left over, the same cells would give 3.29 J/m², or less if those elements reacted in turn"]}, "run_times": ["structure search with the learned potential PET-MAD, 3 runs (216 to 304 atoms): 1,062 to 1,708 s each on 16 vCPUs (AMD EPYC, Intel Xeon).", "r²SCAN relaxation in our DFT code (304 atoms): 516 s on 60 vCPUs (AMD EPYC).", "r²SCAN single point in our DFT code (304 atoms): 437 s on 60 vCPUs (AMD EPYC).", "r²SCAN relaxation in our DFT code (216 atoms): 316 s on 16 vCPUs (AMD EPYC).", "r²SCAN single point in our DFT code (216 atoms): 177 s on 60 vCPUs (AMD EPYC)."]}